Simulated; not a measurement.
{"formula": "LaVO4", "space_group": "P2_1/c", "property": "the electronic and static permittivities, Born charges and optical vibrations at Γ", "method": {"name": "the dielectric response, starting from the crystal as relaxed in r²SCAN0", "program": "our DFT code", "run_in": "r²SCAN0", "by_quantity": ["birefringence: r²SCAN0, of the electrons alone, at long wavelengths; in size", "refractive index: r²SCAN0, of the electrons alone, at long wavelengths"], "in_general": "Perturbation theory gives the electronic permittivity and, except in most magnets, the Born charges. Where it can't take the ground state's functional, another stands in. Harmonic vibrations give the ions' part. Against measurements, r²SCAN's electronic permittivity was typically 5% off (HSE06's 2%), at worst 31% high or 66% low, and the top frequency 3%. Across 120 crystals, r²SCAN's static permittivity was typically 4% off below 20, and 21% above. Our DFT code gives the electrons' response and force constants. A repeat uses VASP. Our own scripts take slopes where runs give only forces or Berry phases, impose symmetry and sum rules, find the modes, and apply Gonze and Lee's formulas.", "caveats": ["Our DFT code calculated the response to a field and the vibrations at Γ by perturbation theory in r²SCAN0, for the relaxed crystal. The force constants come from a coarser k-mesh than usual, and are corrected by the change that r²SCAN shows between the two. The field's k-mesh was a little too coarse. So the response is corrected by two thirds of the change that r²SCAN shows from that mesh to a converged one, since HSE06's electronic permittivity changed by about that share in our tests.", "Those differ slightly, which adds to the error of any difference between the runs, and can by itself fail a check."]}, "values": {"electronic_permittivity": 3.8, "static_permittivity": 14.1, "refractive_index": 1.949, "birefringence": 0.121, "lowest_optical_vibration_at_Γ_in_cm⁻¹": 70, "highest_vibration_at_Γ_without_the_longitudinal_shift_in_cm⁻¹": 939, "highest_vibration_at_Γ_with_the_longitudinal_shift_in_cm⁻¹": 990}, "structure": {"cell": {"a": 6.695, "b": 7.253, "c": 8.367, "beta": 125.76}, "sites": [["La", "4e", 0.1762, 0.1563, 0.2786], ["V", "4e", 0.3136, 0.6647, 0.1988], ["O", "4e", 0.1125, 0.6574, 0.6146], ["O", "4e", 0.1822, 0.0011, 0.7532], ["O", "4e", 0.3422, 0.6056, 0.0193], ["O", "4e", 0.3932, 0.2194, 0.1191]], "relaxed_in": "r²SCAN0", "starting_structure": "a measured one from the Crystallography Open Database"}, "notes_on_the_results": {"notes": ["Our DFT code calculated the response to a field and the vibrations at Γ by perturbation theory in r²SCAN0, for the relaxed crystal. The force constants come from a coarser k-mesh than usual, and are corrected by the change that r²SCAN shows between the two. The field's k-mesh was a little too coarse. So the response is corrected by two thirds of the change that r²SCAN shows from that mesh to a converged one, since HSE06's electronic permittivity changed by about that share in our tests. Uncorrected, its mean is 3.77.", "Electronic permittivity ε∞, with the ions held: 3.67 along b, and from 3.63 to 4.10 in the plane of a and c, with a mean of 3.80. Well below the gap and above the vibrations, the mean gives a refractive index of 1.949, and the birefringence is 0.121.", "Born charges in e, as means over directions: La +4.49 (principal values +4.16, +4.38 and +4.95), V +3.99 (principal values +3.51, +3.67 and +4.78), O1 −2.17 (principal values −3.63, −1.71 and −1.18), O2 −2.18 (principal values −3.80, −1.84 and −0.89), O3 −2.04 (principal values −3.68, −1.40 and −1.03), O4 −2.09 (principal values −3.66, −1.79 and −0.83).", "Static permittivity, with the ions free and the cell held: 12.2 along b, and from 12.4 to 17.6 in the plane of a and c, with a mean of 14.1. Of the 10.3 that the ions add to the mean, 2.24 comes from the vibration at 173 cm⁻¹ (kinetic energy 45% O, 45% La and 10% V), 1.44 from that at 174 cm⁻¹ (38% O, 33% La and 29% V) and 1.25 from that at 162 cm⁻¹ (67% O, 22% La and 11% V). The lowest vibration that adds 0.1 or more is at 83 cm⁻¹ (77% La and 14% O), and adds 0.14. The polar vibrations' mean frequency, weighted by what each adds and taken over inverse squares, is 162 cm⁻¹.", "Optical vibrations at Γ, without the longitudinal shift, run from 70 to 939 cm⁻¹, and number 69. The lowest one's kinetic energy is 72% La and 21% O, and the highest one's 85% O and 15% V. With the field that a long polar wave brings, the highest frequency in any direction is 990 cm⁻¹, and that vibration's kinetic energy is 67% O and 33% V."]}, "run_times": {"this_calculation": ["Our DFT code, r²SCAN0 DFPT Γ-point phonons with their ground state (24 atoms, 12 k-points): 37 min on 16 vCPUs (AMD EPYC).", "Our DFT code, r²SCAN DFPT Γ-point phonons with their ground state, 2 runs (24 atoms): 20 s (12 k-points) and 69 s (36 k-points) on 16 vCPUs (AMD EPYC).", "Our DFT code, r²SCAN0 single point (24 atoms, 8 k-points): 20 s on 16 vCPUs (AMD EPYC).", "Our DFT code, r²SCAN0 DFPT permittivity and Born charges with their ground state (24 atoms, 8 k-points): 4.8 min on 16 vCPUs (AMD EPYC).", "Our DFT code, r²SCAN DFPT permittivity and Born charges with their ground state (24 atoms, 8 k-points): 76 s on 16 vCPUs (AMD EPYC).", "Our DFT code, r²SCAN DFPT permittivity and Born charges with their ground state (24 atoms, 36 k-points, 36-point k-mesh for the density and further k-points of its own for the field's response): 16 s on 16 vCPUs (AMD EPYC).", "Together these used 12 vCPU-hours."]}}